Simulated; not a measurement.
{"material": "amorphous SiO₂/largely crystalline HfO₂ with an oxide layer of 75% Ta and 25% Sc", "family": "dipole layers between amorphous silica and largely crystalline hafnia", "design": {"dopant": "Sc", "codopant": "Ta", "share": 75}, "added_cations_1e14_per_cm2": {"Sc": 1.81, "Ta": 5.44}, "method": "Learned potentials made this structure. NEP89 quenched the two films, and PET-MAD relaxed them, and then, with every mass set to 25 u, melted the middle of the stack at 5000 K, held it at 3200 K for 4.5 ps, cooled it to 1400 K in 9 ps and then to 100 K, and relaxed it. r²SCAN at 500 eV (PAW, Γ point, dipole correction) then relaxed it for up to 12 steps, towards 0.12 eV/Å. Atoms tagged 0 stayed where the potentials put them, and those tagged 2 moved as one body. The undoped stacks' and crystalline oxides' values were calculated beforehand in the DFT code, with the same PAW files. A threshold shift is the vacuum step of a blank, which is the same stack with a layer of HfO₂, less this stack's.", "check_against_measurements": "This method missed its check: for six elements, differences between mean shifts were 0.32 V off, where 0.25 was allowed and predicting no change gives 0.44. That supports a large change's direction, and not its size. The other quantities are unchecked. Measured with Sc alone, in other stacks: −0.05 V for a whole film of its oxide, with fixed charge taken out (Adachi et al., ECS Transactions 11(4), 157, 2007).", "limits": "There is no silicon channel, gate metal or fixed charge, and the layer was put at the interface by hand. The potentials have no explicit long-range electrostatics. PET-MAD's energies favour large dipoles more than r²SCAN's do, so it probably exaggerates differences between layers. The slab's free faces can set its gap. The melt's height is fixed by an assumed volume for each oxide, which the added thickness mostly repeats.", "note": "This is one small glass. Its step scatters from glass to glass by 0.6 to 1.2 V, depending on the layer, so only the mean of many is a prediction. A state's shares are as the DFT code divides it among the atoms, and another division would give other shares.", "zero_of_the_shifts": "The blank only adds HfO₂ to HfO₂, which should shift nothing, yet its vacuum step lies 0.26 ± 0.05 V from that of the stack with no layer, for an unknown cause. So the zero of these shifts is unsure by about that much, and those from the blank were mostly more negative than the measured ones. This layer's mean shift is negative from the blank and positive from the stack with no layer, so the calculation doesn't show which way it moves a threshold.", "threshold_shift_of_all_cells_V": {"mean": -0.075, "standard_error": 0.071, "cells": 124, "mean_from_the_stack_with_no_layer": 0.193}, "r2SCAN": {"vacuum_step_hafnia_less_silica_eV": -1.436, "slab_gap_eV": 4.059, "highest_filled_state_shares": {"O": 0.95, "Si": 0.0, "Hf": 0.05, "Ta": 0.0, "Sc": 0.0}, "lowest_empty_state_shares": {"O": 0.34, "Si": 0.0, "Hf": 0.06, "Ta": 0.49, "Sc": 0.11}, "threshold_shift_V": -0.567, "largest_force_left_eV_per_angstrom": 0.059, "dopants": {"Sc": {"effective_coordination_number": 4.9, "oxygen_bond_angstrom": 2.085, "share_of_its_oxygens_on_Si": 0.5, "share_of_its_oxygens_on_Hf": 0.5}, "Ta": {"effective_coordination_number": 4.8, "oxygen_bond_angstrom": 1.929, "share_of_its_oxygens_on_Si": 0.36, "share_of_its_oxygens_on_Hf": 0.54}}, "Si_O_Si_bridges": 39, "oxygens_on_one_Si": 19, "O_O_bonds": 0}, "structure_from_the_learned_potentials": {"cell_angstrom": [10.5, 10.5, 30.0], "elements": "O O Si O Si Si Si O O O O Si O O O O O O O Si O Si O Si O Si Si O O Si O Si O O O O O Si O O Si O Si Si O O Si O O O O Si Si O O O Si O Si O O O O O O O O Si O Si Si O Hf O O Hf O Hf O O Hf O Hf O O O O O Hf Hf O O Hf O O O O Hf O O Hf O O O O O O O Hf Hf O O O O Hf O Hf O Hf Hf O O Hf Hf Hf O O Hf O O Hf O Hf O O O O Hf O Hf O O O O O Ta O O Sc Ta O O O O O O Ta Sc O O O O Ta O O Ta O O Ta O", "tags": "01110001101101101001010101101101101111000100010111111011000110001001110122111111122221211221121121211211112212212122222112221121222221112211212111111111111111111111111111", "positions_angstrom": [[1.367, 3.552, 9.174], [1.299, 5.203, 11.375], [6.92, 4.826, 9.662], [1.842, 0.202, 17.425], [2.68, 0.043, 7.379], [1.785, 3.06, 7.678], [7.221, 2.867, 6.063], [4.202, 8.595, 18.807], [7.233, 7.978, 10.956], [1.906, 1.447, 7.611], [1.965, 9.317, 15.106], [3.993, 7.863, 12.358], [5.672, 4.278, 8.766], [1.108, 10.08, 12.038], [5.352, 7.069, 12.722], [3.459, 10.0, 8.725], [2.442, 1.342, 14.763], [0.466, 3.497, 6.753], [2.461, 7.602, 8.705], [9.823, 2.644, 12.746], [6.526, 1.433, 5.662], [1.166, 6.545, 12.294], [8.234, 2.994, 7.415], [7.505, 9.548, 10.743], [9.153, 5.465, 6.685], [6.695, 6.782, 11.875], [8.744, 7.114, 17.219], [6.089, 9.77, 6.896], [8.695, 7.465, 18.949], [5.246, 10.431, 12.892], [8.081, 5.749, 9.004], [0.1, 9.208, 11.041], [0.317, 2.795, 11.468], [5.876, 3.805, 6.276], [1.016, 1.587, 20.254], [0.328, 7.65, 11.436], [5.617, 2.808, 11.6], [1.489, 3.692, 10.792], [10.291, 7.312, 7.998], [7.688, 7.738, 7.473], [4.943, 3.433, 7.586], [1.82, 8.601, 18.783], [8.811, 6.591, 7.806], [9.366, 3.856, 6.533], [3.839, 0.305, 6.231], [3.881, 8.321, 10.823], [5.399, 0.698, 6.628], [2.971, 3.117, 11.191], [9.654, 4.103, 13.473], [6.19, 5.676, 10.829], [4.177, 9.224, 13.176], [2.137, 5.747, 16.798], [7.157, 3.159, 11.957], [5.242, 8.067, 8.686], [7.018, 4.06, 13.299], [2.615, 4.803, 15.606], [3.756, 8.474, 9.257], [8.5, 3.417, 5.143], [6.584, 8.789, 8.063], [4.122, 1.038, 12.463], [0.45, 6.486, 13.727], [1.533, 9.385, 7.083], [3.312, 3.668, 7.376], [7.314, 9.8, 9.112], [8.353, 1.601, 20.516], [0.505, 9.265, 9.475], [5.182, 1.82, 7.818], [5.92, 6.773, 16.359], [7.717, 3.712, 10.529], [4.135, 2.62, 12.192], [1.046, 8.33, 8.261], [9.07, 9.788, 11.167], [8.354, 9.595, 23.322], [4.856, 0.53, 24.849], [6.521, 5.597, 15.358], [3.074, 8.999, 17.017], [0.844, 3.007, 16.344], [5.022, 0.013, 19.209], [8.372, 9.408, 21.297], [6.197, 6.482, 19.968], [9.958, 2.779, 20.769], [10.101, 5.463, 23.041], [1.349, 4.344, 23.326], [3.104, 0.207, 23.038], [3.102, 5.454, 23.031], [1.264, 9.306, 21.106], [10.104, 0.212, 23.03], [6.569, 4.063, 19.046], [3.062, 8.258, 20.527], [6.603, 6.93, 24.423], [1.351, 0.529, 24.851], [9.949, 8.171, 16.938], [4.657, 5.206, 19.409], [1.349, 2.971, 24.8], [3.053, 0.367, 19.848], [9.822, 10.014, 19.202], [4.848, 2.972, 24.804], [8.043, 5.577, 19.729], [3.101, 2.928, 22.844], [7.211, 7.726, 16.769], [6.556, 2.714, 20.633], [8.35, 5.782, 24.857], [4.899, 9.175, 21.136], [7.799, 0.056, 16.868], [1.374, 3.936, 21.222], [0.664, 6.672, 20.4], [10.102, 8.185, 22.844], [6.602, 8.184, 22.84], [6.806, 8.23, 20.779], [10.103, 6.933, 24.429], [4.853, 5.781, 24.846], [2.043, 7.258, 16.282], [10.104, 2.936, 22.843], [8.271, 4.094, 21.182], [3.104, 6.927, 24.419], [3.103, 8.18, 22.835], [10.104, 1.679, 24.424], [6.604, 0.211, 23.033], [6.604, 1.677, 24.428], [3.021, 2.326, 20.792], [4.94, 1.509, 20.783], [8.354, 0.529, 24.85], [1.353, 9.594, 23.322], [3.103, 1.677, 24.428], [9.904, 8.196, 20.633], [4.851, 7.945, 16.009], [8.352, 8.224, 24.796], [1.514, 5.172, 19.572], [4.852, 8.222, 24.793], [8.355, 2.971, 24.798], [4.852, 4.339, 23.325], [6.604, 5.459, 23.034], [8.353, 4.346, 23.328], [4.65, 10.413, 17.143], [3.174, 3.608, 19.332], [10.111, 4.16, 19.285], [1.355, 8.223, 24.795], [4.854, 9.593, 23.322], [4.981, 4.102, 21.168], [0.328, 7.879, 15.186], [1.355, 5.782, 24.852], [6.859, 9.61, 19.264], [6.598, 2.932, 22.847], [8.486, 5.47, 17.697], [7.902, 6.471, 12.924], [8.294, 5.173, 14.261], [4.706, 2.972, 16.304], [0.009, 1.63, 13.785], [6.454, 4.003, 16.816], [1.23, 10.419, 19.121], [6.364, 10.282, 11.671], [8.342, 2.093, 12.333], [3.012, 5.762, 18.141], [10.128, 9.511, 14.271], [5.447, 5.695, 17.486], [9.305, 2.073, 18.042], [3.143, 2.985, 15.312], [6.179, 9.735, 16.003], [8.4, 3.705, 15.911], [6.481, 1.536, 18.762], [0.712, 5.31, 17.485], [2.68, 7.024, 12.682], [8.174, 0.549, 18.575], [3.857, 3.375, 13.627], [6.017, 0.116, 14.286], [1.112, 0.086, 13.886], [8.408, 6.857, 21.253], [3.314, 6.308, 20.482], [9.903, 3.688, 17.178], [9.103, 6.438, 15.537]]}, "structure_after_r2SCAN": {"cell_angstrom": [10.5, 10.5, 30.0], "elements": "O O Si O Si Si Si O O O O Si O O O O O O O Si O Si O Si O Si Si O O Si O Si O O O O O Si O O Si O Si Si O O Si O O O O Si Si O O O Si O Si O O O O O O O O Si O Si Si O Hf O O Hf O Hf O O Hf O Hf O O O O O Hf Hf O O Hf O O O O Hf O O Hf O O O O O O O Hf Hf O O O O Hf O Hf O Hf Hf O O Hf Hf Hf O O Hf O O Hf O Hf O O O O Hf O Hf O O O O O Ta O O Sc Ta O O O O O O Ta Sc O O O O Ta O O Ta O O Ta O", "tags": "01110001101101101001010101101101101111000100010111111011000110001001110122111111122221211221121121211211112212212122222112221121222221112211212111111111111111111111111111", "positions_angstrom": [[1.367, 3.552, 9.174], [1.3, 5.073, 11.367], [6.941, 4.79, 9.633], [1.412, -0.205, 17.272], [2.68, 0.043, 7.379], [1.785, 3.06, 7.678], [7.221, 2.867, 6.063], [3.737, 8.187, 18.757], [7.212, 7.876, 10.943], [1.906, 1.447, 7.611], [1.754, 9.009, 15.026], [3.919, 7.776, 12.341], [5.672, 4.278, 8.766], [1.079, 9.919, 12.034], [5.28, 6.977, 12.673], [3.459, 10.0, 8.725], [2.381, 1.143, 14.684], [0.466, 3.497, 6.753], [2.461, 7.602, 8.705], [9.755, 2.463, 12.654], [6.526, 1.433, 5.662], [1.101, 6.428, 12.234], [8.234, 2.994, 7.415], [7.481, 9.454, 10.744], [9.153, 5.465, 6.685], [6.644, 6.69, 11.865], [8.457, 6.766, 17.079], [6.089, 9.77, 6.896], [8.624, 6.942, 18.788], [5.191, 10.3, 12.891], [8.081, 5.749, 9.004], [0.066, 9.093, 11.015], [0.316, 2.663, 11.44], [5.876, 3.805, 6.276], [0.533, 1.25, 20.086], [0.29, 7.518, 11.329], [5.614, 2.573, 11.305], [1.476, 3.578, 10.78], [10.291, 7.312, 7.998], [7.688, 7.738, 7.473], [4.943, 3.433, 7.586], [1.37, 8.236, 18.661], [8.811, 6.591, 7.806], [9.366, 3.856, 6.533], [3.839, 0.305, 6.231], [3.849, 8.304, 10.823], [5.399, 0.698, 6.628], [2.953, 2.961, 11.087], [9.497, 3.898, 13.399], [6.188, 5.564, 10.828], [4.108, 9.108, 13.204], [1.754, 5.33, 16.688], [7.125, 2.949, 11.753], [5.242, 8.067, 8.686], [6.878, 3.79, 13.117], [2.281, 4.274, 15.588], [3.756, 8.474, 9.257], [8.5, 3.417, 5.143], [6.584, 8.789, 8.063], [4.102, 0.89, 12.361], [0.301, 6.314, 13.61], [1.533, 9.385, 7.083], [3.312, 3.668, 7.376], [7.314, 9.8, 9.112], [7.859, 1.179, 20.561], [0.505, 9.265, 9.475], [5.182, 1.82, 7.818], [5.619, 6.477, 16.233], [7.75, 3.628, 10.416], [4.167, 2.449, 12.0], [1.046, 8.33, 8.261], [9.046, 9.662, 11.164], [7.874, 9.178, 23.204], [4.376, 0.113, 24.732], [6.27, 5.336, 15.216], [2.724, 8.622, 16.949], [0.268, 2.449, 16.437], [4.553, -0.395, 19.208], [7.917, 8.979, 21.166], [5.817, 6.11, 19.78], [9.456, 2.407, 20.604], [9.622, 5.046, 22.923], [0.87, 3.926, 23.208], [2.624, -0.21, 22.92], [2.623, 5.037, 22.914], [0.802, 8.996, 20.995], [9.624, -0.205, 22.912], [6.146, 3.672, 18.927], [2.518, 7.77, 20.436], [6.124, 6.513, 24.305], [0.872, 0.112, 24.733], [9.536, 7.966, 16.743], [4.277, 4.826, 19.241], [0.87, 2.554, 24.683], [2.589, 0.064, 19.67], [9.381, 9.654, 19.118], [4.369, 2.555, 24.687], [7.667, 5.172, 19.596], [2.622, 2.511, 22.726], [6.922, 7.403, 16.681], [6.062, 2.323, 20.56], [7.871, 5.365, 24.739], [4.419, 8.776, 21.04], [7.433, -0.196, 16.874], [0.918, 3.555, 21.104], [0.53, 6.441, 20.432], [9.623, 7.768, 22.726], [6.123, 7.766, 22.722], [6.316, 7.812, 20.692], [9.624, 6.516, 24.311], [4.373, 5.364, 24.728], [1.696, 6.84, 16.139], [9.624, 2.519, 22.725], [7.783, 3.702, 21.069], [2.624, 6.51, 24.301], [2.623, 7.763, 22.718], [9.625, 1.262, 24.306], [6.125, -0.206, 22.915], [6.124, 1.26, 24.31], [2.54, 1.964, 20.662], [4.439, 1.118, 20.769], [7.875, 0.112, 24.732], [0.873, 9.177, 23.204], [2.624, 1.26, 24.311], [9.504, 7.826, 20.515], [4.562, 7.661, 15.899], [7.873, 7.807, 24.678], [1.133, 4.832, 19.511], [4.373, 7.805, 24.676], [7.875, 2.554, 24.68], [4.373, 3.922, 23.208], [6.124, 5.041, 22.916], [7.874, 3.929, 23.21], [4.256, 10.039, 17.118], [2.72, 3.26, 19.213], [9.644, 3.982, 19.269], [0.876, 7.806, 24.677], [4.375, 9.176, 23.204], [4.536, 3.72, 21.036], [0.044, 7.649, 15.088], [0.876, 5.364, 24.734], [6.418, 9.156, 19.149], [6.118, 2.515, 22.729], [7.929, 5.11, 17.532], [7.788, 6.288, 12.944], [8.063, 4.863, 14.19], [4.674, 2.633, 16.19], [-0.097, 1.446, 13.709], [6.273, 3.787, 16.762], [0.8, 10.063, 18.972], [6.346, 10.138, 11.71], [8.313, 1.894, 12.134], [2.615, 5.424, 18.038], [9.943, 9.319, 14.146], [5.065, 5.392, 17.312], [8.75, 1.854, 18.256], [3.241, 2.727, 15.064], [5.84, 9.485, 15.978], [8.091, 3.372, 15.757], [5.99, 1.106, 18.799], [0.328, 4.904, 17.382], [2.599, 6.937, 12.638], [7.704, 0.162, 18.633], [3.986, 3.243, 13.434], [5.874, 0.029, 14.32], [0.953, -0.127, 13.87], [7.988, 6.48, 21.076], [2.989, 5.869, 20.388], [9.46, 3.32, 17.169], [8.944, 6.054, 15.506]]}, "run_times": ["melt and quench of 2 cells with the learned potential PET-MAD, 64 runs (170 atoms): 2,195 to 5,505 s each on 4 vCPUs (AMD EPYC, Intel Xeon).", "r²SCAN relaxation, 126 runs (170 atoms): 146 to 971 s each on 16 vCPUs (AMD EPYC, Intel Xeon).", "HSE06 single point, 4 runs (170 atoms): 446 to 531 s each on 16 vCPUs (AMD EPYC)."]}